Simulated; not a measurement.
{"formula": "FeV2O4", "space_group": "C2/c", "property": "relaxed structure and ground state", "method": {"name": "PBE+U (U = 3.5 eV on Fe and 2.4 eV on V)", "program": "dft", "in_general": "The crystal is relaxed with density functional theory in a plane-wave PAW code, using PBE+U, with spin. That is PBE, a GGA functional, with Dudarev's U of 2.4 eV on V, 2.8 eV on Cr, 3.9 eV on Mn, 3.5 eV on Fe, 3.32 eV on Co, 6.2 eV on Ni, 4.38 eV on Mo and 6.2 eV on W. DFT starts from a learned potential's guess (PET-MAD or PET-OMat) where that lies near the starting structure, and from the starting structure too where the guess goes far. A few collinear magnetic orders are tried wherever a moment survives, and the relaxation keeps the starting symmetry unless such an order, or an order of the orbitals, lowers it. All this is at 0 K, for perfectly ordered crystals, without zero-point energy, spin–orbit coupling or long-range dispersion forces. Each U acts on the metal's d orbitals, made orthogonal to its neighbours' orbitals. The values are those that Wang et al. use (2021, Sci. Rep. 11, 15496), but we refitted V's, Cr's and Fe's to measured enthalpies, since theirs act on other orbitals and are too strong on these. With a U the d electrons can settle in several states, so the DFT code searches for the lowest within the cell. Where its orbitals have less symmetry than the crystal, the atoms are free to follow.", "caveats": ["The reference energies of O₂, F₂, Cl₂ and each metal with a U, and most values of U, were fitted to measured formation enthalpies, which may have included this crystal's."]}, "structure": {"cell": {"a": 8.6, "b": 8.33, "c": 6.134, "beta": 134.46}, "sites": [["Fe", "4e", 0, 0.3759, 0.25], ["V", "4a", 0, 0, 0], ["V", "4c", 0.25, 0.25, 0], ["O", "8f", 0.0115, 0.2425, 0.5391], ["O", "8f", 0.2222, 0.0076, 0.976]], "relaxed_in": "PBE+U (U = 3.5 eV on Fe and 2.4 eV on V)", "starting_structure": "a measured one from the Crystallography Open Database", "before_relaxation": {"space_group": "Fd-3m", "origin_choice": 2, "cell": {"a": 8.453}, "sites": [["Fe", "8a", 0.125, 0.125, 0.125], ["V", "16d", 0.5, 0.5, 0.5], ["O", "32e", 0.261, 0.261, 0.261]]}}, "values": {"volume_Å3_per_atom": 11.2, "density_g_per_cm3": 4.7, "formation_energy_eV_per_atom": -2.251, "band_gap_eV": 1.36, "least_direct_gap_eV": 1.43, "magnetic_order": "ferrimagnetic", "net_spin_moment_μB_per_formula_unit": 0.0, "largest_atomic_spin_moment_μB": 3.29}, "measured": ["Measured at an unlisted temperature, in space group Fd-3m: a = 8.453 Å (Reuter et al., Zeitschrift für anorganische und allgemeine Chemie, 1969; COD 9012329). The relaxed volume is 3.9% larger. The relaxed crystal is less symmetric than the measured one: its cell's shape differs by strains of up to 2.7%, and its atoms are displaced by up to 0.08 Å."], "notes_on_the_results": {"notes": ["Relaxed FeV₂O₄: space group C2/c, which is within 0.1 Å of space group Fddd, 14 atoms in the primitive cell, 11.20 Å³ per atom, 4.70 g/cm³", "The crystal began in space group Fd-3m with 14 atoms in the primitive cell, and lost some of that symmetry.", "Neighbours: Fe has 4 O (2 at 2.03 and 2 at 2.04 Å) [FeO₄ tetrahedron, angles 105 to 115°]. V1 has 6 O (2 at 2.02, 2 at 2.03 and 2 at 2.09 Å) [VO₆ octahedron, angles 83 to 97°]. V2 has 6 O (2 at 2.02, 2 at 2.03 and 2 at 2.09 Å) [VO₆ octahedron, angles 83 to 97°]. O1 has 3 V (1 at 2.02, 1 at 2.03 and 1 at 2.09 Å) and 1 Fe at 2.04 Å. O2 has 3 V (1 at 2.02, 1 at 2.03 and 1 at 2.09 Å) and 1 Fe at 2.03 Å. The shortest V–V distance is 2.99 Å, Fe–V 3.47 Å and Fe–Fe 3.70 Å.", "Formation energy: −2.251 eV per atom, from Fe's fitted energy, V's fitted energy and O₂'s fitted energy.", "Magnetism: ferrimagnetic, with no net moment. Spins are parallel out to 3.07 Å, and opposed in all of the Fe–V2 pairs at 3.47 Å and in all of the Fe–V1 pairs at 3.49 Å. The moments within atomic spheres, whose radii are about 0.4 of each atom's shortest bond and so grow with it, are Fe 3.29, V1 −1.53, V2 −1.52, O1 0.04, O2 0.04 μB.", "This is the lowest state found from 22 collinear starts. On the structure relaxed from parallel spins, rougher runs with fewer k-points give the states these energies in meV per Fe or V atom, by the share of pairs that are opposed: this order (none of V1–V2 at 3.00 Å, none at 3.03 Å, all of Fe–V2 at 3.47 Å and none of Fe–Fe at 3.72 Å), −37; half of V1–V2 at 3.00 Å, half at 3.03 Å, all of Fe–V2 at 3.47 Å and none of Fe–Fe at 3.72 Å, −29; half of V1–V2 at 3.00 Å, half at 3.03 Å, half of Fe–V2 at 3.47 Å and none of Fe–Fe at 3.72 Å, −26; all of V1–V2 at 3.00 Å, none at 3.03 Å, half of Fe–V2 at 3.47 Å and all of Fe–Fe at 3.72 Å, −25; parallel, 0. With each relaxed and with the full k-points, this state lies 38 meV per Fe or V atom below parallel spins. The list leaves out further states, from −26 up.", "Occupations of the d shells' natural orbitals, out of 1 for each spin, with U = 3.5 eV on Fe and 2.4 eV on V: Fe, majority 1.00, 0.99 × 4 and minority 0.98, 0.11, 0.10, 0.07, 0.04; V1, majority 0.99, 0.97, 0.28, 0.25, 0.15 and minority 0.23, 0.20, 0.10, 0.08, 0.07; V2, majority 0.99, 0.96, 0.28, 0.25, 0.15 and minority 0.23, 0.21, 0.10, 0.08, 0.07.", "These electrons may settle in several states, and this is the lowest that a search found in this cell. Their orbitals have less symmetry than the starting structure, and the atoms were free to follow. A run that starts from free atoms' orbitals, with high parallel spins, ends instead in a metal. Before any relaxation, that lies 166 meV per atom above the lowest state that a search of the orbitals finds.", "Band gap (PBE+U): 1.36 eV, indirect, from a point near k = (0.94, 0, −0.3) to a point near k = (0, 0.76, 0). Both edges belong to the spin of the negative moments. The least direct gap within one spin is 1.43 eV, at a point near k = (0.02, 0.99, −0.23). Here k is in the reciprocal axes of the conventional cell."]}, "run_times": {"this_calculation": ["PBE+U single point (14 atoms, 4×4×4 k-mesh, spin-polarised): 7 s on 4 vCPUs (AMD EPYC).", "PBE+U search for the lowest filling of the orbitals, 3 runs (14 atoms, 16 k-points, spin-polarised, light settings): 7 s to 9.1 min each on 4 vCPUs, summing to 11 min.", "PBE+U single point, 30 runs: from 6 s (14 atoms, 36 k-points, spin-polarised, light settings) to 66 s (28 atoms, 24 k-points, spin-polarised, light settings) on 4 vCPUs, summing to 13 min.", "PBE+U relaxation (14 atoms, 4×4×4 k-mesh, spin-polarised, 9 steps): 41 s on 4 vCPUs (AMD EPYC).", "PBE+U relaxation, 5 runs (14 atoms, spin-polarised): from 16 s (4×4×4 k-mesh, 7 steps) to 25 s (245 k-points, 2 steps) on 16 vCPUs (AMD EPYC), summing to 94 s.", "PBE+U single point with band energies, 3 runs (14 atoms, 245 k-points, spin-polarised): from 9 s (bands at 30 k-points) to 42 s (bands at 136 k-points) on 16 vCPUs, summing to 62 s.", "Together these used 2.3 vCPU-hours."]}}